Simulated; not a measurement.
{"title": "First ligand exchange, on Si₀.₅Ge₀.₅(100), with OH on each dimer's Si and H on its Ge, on alternate sides of the row: InMe₃ binds at O–H and loses Me as CH₄", "sort": "first ligand exchange", "process": "Steps of this sort occur in a precursor's half-cycle of atomic layer deposition. These molecules and this surface are one of many combinations that were calculated for comparison, and need not be a working process.", "equation": "O–H* + InMe₃ → O–InMe₂* + CH₄", "notation": "A star marks what is bound to the surface. Me is methyl.", "surface": "Si₀.₅Ge₀.₅(100), with OH on each dimer's Si and H on its Ge, on alternate sides of the row", "molecules": ["InMe₃, trimethylindium (TMIn)", "CH₄, methane"], "series": [{"series": "on several surfaces: InMe₃ binds at X–H and loses Me as CH₄", "what_changes": "the surface", "here": "Si₀.₅Ge₀.₅(100), with OH on each dimer's Si and H on its Ge, on alternate sides of the row"}, {"series": "on Si₀.₅Ge₀.₅(100), with OH on each dimer's Si and H on its Ge, on alternate sides of the row: MMe₃ binds at O–H and loses Me as CH₄", "what_changes": "the central atom M", "here": "In"}], "method": {"slab": "The slab was cut from the bulk crystal, with 7 atomic layers and an H-capped back. The lowest 2 layers and their H are held. The best arrangements from annealing with the learned potential PET-MAD-S were at most 0.01 eV lower in DFT. The cell has r²SCAN+rVV10's own lattice constants. The alloy is one random arrangement, with each layer half Ge and every dimer Si–Ge, whereas Ge gathers at a real face. For this record DFT relaxed all but the 32 held atoms of the slab's 84 (Ge₂₈Si₂₈H₂₄O₄), in a periodic cell of 11.07 by 11.07 Å at 90° (1.22 nm²) that is 27.5 Å high.", "dft": "Plane-wave PAW DFT in our DFT code, with a cutoff of 540 eV (around which the plane waves fade out), a 2×2 mesh of k-points shifted from Γ by 0.5 and 0.5 of a step, Gaussian smearing of 0.01 eV and a dipole correction. Each gas is one molecule in a box, at the same cutoff. Structures were converged on r²SCAN+rVV10's own forces, to 0.03 eV/Å unless a doubt says otherwise, by our optimiser, in which a learned potential only chooses the next point. Each energy is then a single point with a search for lower electronic states, magnetic ones included. The values in HSE06-D3(BJ), rev-vdW-DF2, RPBE and ωB97M-V are such single points on r²SCAN+rVV10's structures, and not those methods' own minima or saddles. RPBE has no dispersion term, so can put a state that dispersion binds, as it does a large adsorbed molecule, far too high.", "search": "Paths were searched with the potential PET-MAD (PET-MAD-S 1.6, learned from r²SCAN without spin), with D3(BJ) added. From 2 choices of reacting atoms it relaxed 224 poses with the bonds half made, tried to climb from 32 of them to saddles, and drove the bonds from 20 other starts, and found 52 paths, repeats included. A second learned potential made 168 further searches for saddles and relaxed 200 poses of the adsorbed gas. The path that is given began as the second potential's proposal. 6 of the lowest paths were then tried in DFT. The record gives one that runs downhill from the gas if there is one, and otherwise the lowest, preferring those without side reactions. Each saddle has a negative curvature in DFT, and was followed down on both sides. A lower path, or another reaction altogether, may exist. Any barrier between the gas and the path's start wasn't searched for in DFT.", "clusters": "A value “on a cluster” is the slab's in ωB97M-V, plus the named method's less ωB97M-V's on C3H13InOSi, which is cut from each structure around the reacting atoms, with H on its 3 cut bonds. A gas is its own cluster. Those runs are our DFT code's, all-electron and scalar-relativistic, with the functionals in x2c-TZVPPall with added diffuse functions, and with no counterpoise correction. CCSD(T) is on restricted Hartree–Fock orbitals, with a frozen core and frozen natural orbitals, in x2c-TZVPPall, and MP2 adds the step to x2c-QZVPPall with diffuse functions, without extrapolating. Whatever the cluster leaves out, such as most of a molecule's binding by dispersion, stays the hybrid's. As a test of the cut, the change from r²SCAN+rVV10 to ωB97M-V in the barrier differs by 0.01 eV between cluster and slab, or 1% of that value.", "zero_point_terms": "They are harmonic, from the vibrations of 16 atoms at and around the reacting bonds, with all the others held. Each is for r²SCAN+rVV10's own states, and needn't suit a method whose value is between others.", "warnings": "The optimiser's points go through the program's interface for dynamics, which can warn of a trajectory's energy whenever the search jumps to an unrelated structure. A real change of electronic state at a given structure shows against its single point, and is then listed as a doubt."}, "known_errors": ["This sort of step missed our check against measurements. Against 4 measured apparent activation energies, of silanes with silica's OH and of water with Al–CH₃, with zero-point terms added, r²SCAN+rVV10 was off by 0.27 eV on average (31% of their mean size), and too low in 2. On the same structures the error was 0.26 eV (30%) in HSE06-D3(BJ), 0.28 eV (33%) in rev-vdW-DF2, 0.48 eV (56%) in RPBE. Of 5 differences over 0.3 eV between those cases, r²SCAN+rVV10 had the right sign in 3, and was off by 0.45 eV (55%) on average. One reference was measured in supercritical CO₂, and one is our slope through two measured rates. No barrier of a metal precursor, or on a nitride, was checked. As a rough test of energies, one molecule's ligand exchanges in r²SCAN+rVV10 released this share of a whole cycle's measured heat, which includes the film's condensation: 72% for Al₂O₃.", "In 97 random steps of this kind, searched with one potential, a second search with twice the tries found a path more than 0.1 eV lower, or one with no barrier, in 16, where barriers averaged 0.9 eV. Three slower ones hadn't ended, and neither search can find a mechanism that wasn't among its routes.", "On our structures, mostly of non-metals, VASP's single points repeated 133 of r²SCAN+rVV10's barriers to 0.008 eV on average (1% of their mean size), and 159 reaction energies to 0.012 eV (1%). A finer k-mesh moved such values by under 0.01 eV on average (under 1%), and by 0.17 eV at most.", "Energies are electronic ones, extrapolated to no smearing, with no zero-point, thermal or entropy terms and no spin–orbit coupling. They hold for this slab and coverage, and the slab's size wasn't varied for this case."], "reacting_bonds": {"site_and_mechanism": "at an OH bonded to one Si, with that group's own hydrogen", "bonds_to_form": ["H80–C86", "In85–O79"], "bonds_to_break": ["O79–H80", "In85–C86"]}, "outcome": "One saddle was found on the path.", "values": [{"quantity": "barrier", "definition": "The energy of the saddle less that of the adsorbed complex. The path itself starts 0.05 eV above the latter, and no barrier between those two was calculated.", "eV": {"r²SCAN+rVV10": 0.73, "CCSD(T) on a cluster": 0.96, "HSE06-D3(BJ)": 0.81, "rev-vdW-DF2": 0.68, "RPBE": 0.72, "ωB97M-V": 0.95}, "agreement": "The slab's 4 methods with dispersion span 0.27 eV, or 37% of r²SCAN+rVV10's value.", "zero_point_term_to_add_eV": {"r²SCAN+rVV10": -0.11}}, {"quantity": "saddle's energy from the gas", "definition": "The energy of the saddle less that of the reactants apart. It's negative where the saddle lies below the gas's level.", "eV": {"r²SCAN+rVV10": -0.33, "CCSD(T) on a cluster": -0.11, "HSE06-D3(BJ)": -0.26, "rev-vdW-DF2": -0.19, "RPBE": 0.74, "ωB97M-V": -0.11}, "agreement": "The slab's 4 methods with dispersion agree on the sign, and span 0.22 eV, or 67% of r²SCAN+rVV10's value. RPBE, without dispersion, has the opposite sign to r²SCAN+rVV10.", "zero_point_term_to_add_eV": {"r²SCAN+rVV10": -0.03}}, {"quantity": "reverse barrier", "definition": "The energy of the saddle less that of the path's end.", "eV": {"r²SCAN+rVV10": 1.37, "CCSD(T) on a cluster": 1.53, "HSE06-D3(BJ)": 1.39, "rev-vdW-DF2": 1.36, "RPBE": 1.57, "ωB97M-V": 1.48}, "agreement": "The slab's 4 methods with dispersion span 0.12 eV, or 9% of r²SCAN+rVV10's value.", "zero_point_term_to_add_eV": {"r²SCAN+rVV10": -0.12}}, {"quantity": "adsorption energy", "definition": "The energy of the adsorbed complex less that of the reactants apart. It's negative where the gas binds, before it reacts. Only places near the reacting sites were searched.", "eV": {"r²SCAN+rVV10": -1.06, "CCSD(T) on a cluster": -1.07, "HSE06-D3(BJ)": -1.07, "rev-vdW-DF2": -0.87, "RPBE": 0.03, "ωB97M-V": -1.06}, "agreement": "The slab's 4 methods with dispersion agree on the sign, and span 0.20 eV, or 19% of r²SCAN+rVV10's value.", "zero_point_term_to_add_eV": {"r²SCAN+rVV10": 0.08}}, {"quantity": "reaction energy", "definition": "The energy of the products apart less that of the reactants apart. It's negative where the step releases energy. The surface after was relaxed from this path's end, and may not be in its lowest form.", "eV": {"r²SCAN+rVV10": -1.63, "CCSD(T) on a cluster": -1.54, "HSE06-D3(BJ)": -1.57, "rev-vdW-DF2": -1.52, "RPBE": -0.95, "ωB97M-V": -1.49}, "agreement": "The slab's 4 methods with dispersion agree on the sign, and span 0.14 eV, or 9% of r²SCAN+rVV10's value. RPBE, without dispersion, has the same sign as r²SCAN+rVV10.", "zero_point_term_to_add_eV": {"r²SCAN+rVV10": 0.05}}, {"quantity": "reaction energy before anything leaves", "definition": "The energy of the path's end less that of the reactants apart.", "eV": {"r²SCAN+rVV10": -1.7, "CCSD(T) on a cluster": -1.63, "HSE06-D3(BJ)": -1.65, "rev-vdW-DF2": -1.55, "RPBE": -0.83, "ωB97M-V": -1.59}, "agreement": "The slab's 4 methods with dispersion agree on the sign, and span 0.15 eV, or 9% of r²SCAN+rVV10's value. RPBE, without dispersion, has the same sign as r²SCAN+rVV10.", "zero_point_term_to_add_eV": {"r²SCAN+rVV10": 0.09}}, {"quantity": "desorption energy of what leaves", "definition": "The energy of the products apart less that of the path's end. It includes the surface's relaxation afterwards, and no barrier to it was searched for.", "eV": {"r²SCAN+rVV10": 0.07, "CCSD(T) on a cluster": 0.09, "HSE06-D3(BJ)": 0.08, "rev-vdW-DF2": 0.03, "RPBE": -0.13, "ωB97M-V": 0.1}, "agreement": "The slab's 4 methods with dispersion agree on the sign, and span 0.07 eV. RPBE, without dispersion, has the opposite sign to r²SCAN+rVV10.", "zero_point_term_to_add_eV": {"r²SCAN+rVV10": -0.04}}], "rate_constants": {"about": "log₁₀ of rates in s⁻¹ over one saddle at one site, by harmonic transition-state theory. Each takes its method's energies, and r²SCAN+rVV10's quantum vibrations of the atoms that the zero-point terms cover, with those under 50 cm⁻¹ raised to that. The spread is that of the methods with dispersion. It isn't the whole error, since tunnelling, other paths, anharmonic motion and the other atoms' entropy are left out. None is given where a barrier is too low for the theory, or from a molecule that the method binds by under 3kT. They haven't been checked against measurements, and aren't rates of growth or etching.", "tables": [{"of": "From the gas over the saddle. It's for a free site and an ideal gas at 1 Torr, and holds while adsorbed molecules mostly desorb again. None is given where they would mostly fill the site.", "rates": [{"celsius": 100, "log10_per_second": {"r²SCAN+rVV10": 3.8, "CCSD(T) on a cluster": 0.8, "HSE06-D3(BJ)": 2.9, "rev-vdW-DF2": 2.0, "RPBE": -10.7, "ωB97M-V": 0.8}, "spread_in_decades": 3.0}, {"celsius": 200, "log10_per_second": {"r²SCAN+rVV10": 2.8, "CCSD(T) on a cluster": 0.5, "HSE06-D3(BJ)": 2.1, "rev-vdW-DF2": 1.4, "RPBE": -8.6, "ωB97M-V": 0.5}, "spread_in_decades": 2.3}, {"celsius": 300, "log10_per_second": {"r²SCAN+rVV10": 2.2, "CCSD(T) on a cluster": 0.2, "HSE06-D3(BJ)": 1.6, "rev-vdW-DF2": 1.0, "RPBE": -7.2, "ωB97M-V": 0.2}, "spread_in_decades": 2.0}, {"celsius": 400, "log10_per_second": {"r²SCAN+rVV10": 1.8, "CCSD(T) on a cluster": 0.1, "HSE06-D3(BJ)": 1.3, "rev-vdW-DF2": 0.8, "RPBE": -6.3, "ωB97M-V": 0.1}, "spread_in_decades": 1.7}]}, {"of": "From the adsorbed complex over the saddle. The molecule can desorb instead, so this doesn't rank gases by how readily they react.", "rates": [{"celsius": 100, "log10_per_second": {"r²SCAN+rVV10": 4.3, "CCSD(T) on a cluster": 1.2, "HSE06-D3(BJ)": 3.2, "rev-vdW-DF2": 5.0, "RPBE": null, "ωB97M-V": 1.3}, "spread_in_decades": 3.8}, {"celsius": 200, "log10_per_second": {"r²SCAN+rVV10": 6.1, "CCSD(T) on a cluster": 3.6, "HSE06-D3(BJ)": 5.3, "rev-vdW-DF2": 6.6, "RPBE": null, "ωB97M-V": 3.7}, "spread_in_decades": 3.0}, {"celsius": 300, "log10_per_second": {"r²SCAN+rVV10": 7.3, "CCSD(T) on a cluster": 5.2, "HSE06-D3(BJ)": 6.6, "rev-vdW-DF2": 7.7, "RPBE": null, "ωB97M-V": 5.3}, "spread_in_decades": 2.5}, {"celsius": 400, "log10_per_second": {"r²SCAN+rVV10": 8.1, "CCSD(T) on a cluster": 6.4, "HSE06-D3(BJ)": 7.5, "rev-vdW-DF2": 8.5, "RPBE": null, "ωB97M-V": 6.4}, "spread_in_decades": 2.1}]}]}, "notes": ["A separate search over sites and conformers found no product of this equation alone that lies more than 0.05 eV below this path's."], "states": {"about": "All of these are r²SCAN+rVV10's, unless a key names another method. An atom's number is its place in the cell, and a bonded neighbour is any atom within about 1.3 times the sum of the covalent radii, which at a saddle can be a mere contact. Energies count from the surface before the step, with any arriving gas far away. An imaginary wavenumber is from DFT's curvature along a direction that the optimiser's model gave, so its size is a lower limit. Stiff vibrations are the harmonic ones above 1300 cm⁻¹, of the atoms around the reacting bonds alone. Bader's charges are left out where their basins were doubtful, and on a slab with covalent bonds between like atoms, where their signs can mislead. Löwdin's are on another scale, and are too positive by the electrons that their orbitals miss, as their mean shows. A slab's gap and edges are those of the whole thin slab at its k-points, surface states and underside included, so they aren't the material's own. Those points omit Γ, so they can overstate even the slab's gap, and serve only to compare states. Where a molecule has no bound empty level, its LUMO is a state of its box. The dipole is the whole cell's, and is positive where its positive end is on top.", "in_order": [{"state": "the surface before the step", "is": "a minimum", "lengths_Å": {"O79–H80": 0.96}, "stiff_vibrations_per_cm": [3835], "bonded_neighbours_Å": {"O79": "H80 0.96, Si53 1.66", "H80": "O79 0.96"}, "loewdin_charges_e": {"O79": -0.74, "H80": 0.43, "mean of all atoms": 0.04}, "gap_eV": {"r²SCAN+rVV10": 1.48, "HSE06-D3(BJ)": 1.89}, "band_edges_from_the_vacuum_eV": {"r²SCAN+rVV10": {"highest_filled": -4.72, "lowest_empty": -3.24}, "HSE06-D3(BJ)": {"highest_filled": -4.98, "lowest_empty": -3.09}}, "dipole_e_Å": 0.23}, {"state": "the arriving gas", "is": "a molecule of InC₃H₉", "lengths_Å": {"In85–C86": 2.17}, "bonded_neighbours_Å": {"In85": "C86 2.17, C90 2.17, C94 2.17", "C86": "H89 1.09, H88 1.09, H87 1.09, In85 2.17"}, "loewdin_charges_e": {"In85": 1.01, "C86": -0.81, "mean of all atoms": 0.03}, "homo_lumo_gap_eV": {"r²SCAN+rVV10": 4.75, "HSE06-D3(BJ)": 5.39}}, {"state": "the adsorbed complex", "is": "a minimum off the path, the lowest that was found with the gas whole, which may lie at another site", "energy_eV": -1.06, "lengths_Å": {"In85–C86": 2.19, "In85–O79": 2.37, "C90–H74": 2.14}, "bonded_neighbours_Å": {"H74": "O73 0.97", "O79": "H80 0.97, Si53 1.70, In85 2.37", "In85": "C94 2.17, C86 2.19, C90 2.19, O79 2.37", "C86": "H87 1.09, H89 1.09, H88 1.09, In85 2.19", "C90": "H92 1.09, H93 1.09, H91 1.09, In85 2.19"}, "loewdin_charges_e": {"H74": 0.41, "O79": -0.69, "In85": 0.96, "C86": -0.8, "C90": -0.8, "mean of all atoms": 0.03}, "gap_eV": {"r²SCAN+rVV10": 1.51, "HSE06-D3(BJ)": 1.92}, "dipole_e_Å": 0.08}, {"state": "the path's start", "is": "a minimum", "energy_eV": -1.0, "lengths_Å": {"H80–C86": 3.88, "In85–O79": 2.36, "O79–H80": 0.96, "In85–C86": 2.18}}, {"state": "the saddle", "is": "a saddle", "energy_eV": -0.33, "lengths_Å": {"H80–C86": 1.47, "In85–O79": 2.24, "O79–H80": 1.18, "In85–C86": 2.44}, "angles_deg": {"O79–H80–C86": 167, "In85–C86–H80": 58, "H80–O79–In85": 67, "C86–In85–O79": 68}, "imaginary_wavenumber_per_cm": 1122, "bonded_neighbours_Å": {"O79": "H80 1.18, Si53 1.65, In85 2.24", "H80": "O79 1.18, In85 2.08", "In85": "H80 2.08, C90 2.14, C94 2.14, C86 2.44, O79 2.24", "C86": "H87 1.09, H88 1.10, H89 1.10, In85 2.44"}, "loewdin_charges_e": {"O79": -0.76, "H80": 0.33, "In85": 1.07, "C86": -0.81, "mean of all atoms": 0.03}, "gap_eV": {"r²SCAN+rVV10": 1.5, "HSE06-D3(BJ)": 1.9}, "dipole_e_Å": 0.44}, {"state": "the path's end", "is": "a minimum", "energy_eV": -1.7, "lengths_Å": {"H80–C86": 1.09, "In85–O79": 2.03, "O79–H80": 3.32, "In85–C86": 3.22}, "bonded_neighbours_Å": {"O79": "Si53 1.61, In85 2.03", "H80": "C86 1.09", "In85": "O79 2.03, C90 2.13, C94 2.14", "C86": "H89 1.09, H87 1.09, H88 1.09, H80 1.09"}, "loewdin_charges_e": {"O79": -0.81, "H80": 0.2, "In85": 1.11, "C86": -0.65, "mean of all atoms": 0.03}, "gap_eV": {"r²SCAN+rVV10": 1.46, "HSE06-D3(BJ)": 1.87}, "dipole_e_Å": 0.6}, {"state": "the surface after the step", "is": "a minimum", "lengths_Å": {"In85–O79": 2.08}, "bonded_neighbours_Å": {"O79": "Si53 1.60, In85 2.08", "In85": "O79 2.08, C90 2.13, C94 2.14"}, "loewdin_charges_e": {"O79": -0.81, "In85": 1.06, "mean of all atoms": 0.03}, "gap_eV": {"r²SCAN+rVV10": 1.45, "HSE06-D3(BJ)": 1.86}, "band_edges_from_the_vacuum_eV": {"r²SCAN+rVV10": {"highest_filled": -4.44, "lowest_empty": -2.99}, "HSE06-D3(BJ)": {"highest_filled": -4.69, "lowest_empty": -2.83}}, "dipole_e_Å": 0.4}, {"state": "the leaving gas", "is": "a molecule of CH₄", "lengths_Å": {"H80–C86": 1.09}, "bonded_neighbours_Å": {"H80": "C86 1.09", "C86": "H89 1.09, H80 1.09, H87 1.09, H88 1.09"}, "loewdin_charges_e": {"H80": 0.21, "C86": -0.65, "mean of all atoms": 0.04}, "homo_lumo_gap_eV": {"r²SCAN+rVV10": 9.74, "HSE06-D3(BJ)": 10.18}}]}, "structures": {"about": "Positions in Å of the reacting groups and the atoms that hold them, with the vacuum along +z. The slab is periodic in its plane, so two bonded atoms may be printed a cell apart. The minima and saddles are r²SCAN+rVV10's.", "the path's start": "Si53 10.47 6.12 15.10; O79 10.69 5.84 16.76; H80 10.06 6.33 17.31; In85 11.98 4.70 18.39; C86 11.35 2.70 17.80; H87 10.36 2.45 18.20; H88 12.09 1.97 18.16; H89 11.32 2.68 16.71; C90 10.94 5.78 19.95; H91 11.11 6.86 19.86; H92 11.29 5.47 20.94; H93 9.87 5.59 19.91; C94 13.96 5.31 17.70; H95 14.68 4.55 18.03; H96 13.95 5.34 16.61; H97 14.24 6.29 18.10", "the saddle": "Si53 10.48 6.05 15.16; O79 10.72 5.56 16.71; H80 10.88 4.42 16.99; In85 11.97 5.26 18.55; C86 11.23 3.14 17.60; H87 10.31 2.76 18.06; H88 12.08 2.70 18.12; H89 11.30 2.77 16.57; C90 10.66 5.66 20.19; H91 10.71 6.71 20.47; H92 10.93 5.06 21.06; H93 9.65 5.41 19.88; C94 13.97 5.56 17.83; H95 14.62 4.77 18.21; H96 13.92 5.51 16.74; H97 14.34 6.54 18.15", "the path's end": "Si53 10.51 6.03 15.19; O79 10.80 5.58 16.70; H80 10.66 3.61 19.37; In85 11.93 6.05 18.33; C86 11.20 2.94 18.70; H87 10.91 1.92 18.95; H88 12.28 3.05 18.85; H89 10.93 3.16 17.67; C90 10.58 6.74 19.83; H91 10.56 7.83 19.83; H92 10.86 6.39 20.82; H93 9.59 6.37 19.57; C94 13.96 5.66 17.79; H95 14.30 4.73 18.24; H96 13.96 5.58 16.70; H97 14.59 6.49 18.12"}, "run_times": ["search for the step's paths with the learned potential PET-MAD and D3(BJ) (97 atoms): 1,743 s on 16 vCPUs (Intel Xeon).", "first guesses at the step's saddles with the learned potential PET-MAD and D3(BJ) (97 atoms): 425 s on 16 vCPUs (AMD EPYC).", "searches for saddles and their ends with a learned potential, and not DFT, 3 runs (97 atoms): 38 to 181 s each on one shared H100.", "turning groups about their bonds, with no energies: 4 s on 4 vCPUs (AMD EPYC).", "relaxations with a learned potential, and not DFT, 2 runs (92 to 97 atoms): 31 to 40 s each on one shared H100.", "checks of the proposed structures with the learned potential PET-MAD and D3(BJ), 2 runs (97 atoms): 26 to 192 s each on 8 vCPUs (AMD EPYC, Intel Xeon).", "r²SCAN+rVV10 relaxation in our DFT code, with the learned potential PET-MAD choosing the steps, 11 runs (84 to 97 atoms): 57 to 384 s each on 16 vCPUs (AMD EPYC, Intel Xeon).", "r²SCAN+rVV10 single point in our DFT code, with a search for lower electronic states, 14 runs (84 to 97 atoms): 101 to 361 s each on 16 vCPUs (AMD EPYC, Intel Xeon, Intel Xeon 6975P-C).", "r²SCAN+rVV10 relaxation of a molecule in our DFT code, with the learned potential PET-MAD choosing the steps, 3 runs (5 to 13 atoms): 15 to 21 s each on 8 vCPUs (AMD EPYC).", "r²SCAN+rVV10 single point of a molecule in our DFT code, with a search for lower electronic states, 3 runs (5 to 13 atoms): 15 to 23 s each on 8 vCPUs (AMD EPYC).", "r²SCAN+rVV10 search for saddles and their ends in our DFT code, with the learned potential PET-MAD choosing the steps (97 atoms): 4,478 s on 16 vCPUs (Intel Xeon).", "search for the lowest product with the learned potential PET-MAD and D3(BJ) (97 atoms): 346 s on 16 vCPUs (Intel Xeon).", "rev-vdW-DF2 single point of a molecule in our DFT code, with a search for lower electronic states, 2 runs (5 to 13 atoms): 17 to 50 s each on 8 vCPUs (AMD EPYC, Intel Xeon).", "RPBE single point of a molecule in our DFT code, with a search for lower electronic states, 2 runs (5 to 13 atoms): 11 to 12 s each on 8 vCPUs (AMD EPYC).", "HSE06-D3(BJ) single point of a molecule in our DFT code, with a search for lower electronic states, 2 runs (5 to 13 atoms): 14 to 27 s each on 8 vCPUs (AMD EPYC).", "ωB97M-V single point of a molecule in our DFT code, with a search for lower electronic states, 2 runs (5 to 13 atoms): 41 to 71 s each on 8 vCPUs (AMD EPYC).", "rev-vdW-DF2 single point in our DFT code, with a search for lower electronic states (84 atoms): 106 s on 16 vCPUs (AMD EPYC).", "RPBE single point in our DFT code, with a search for lower electronic states (84 atoms): 85 s on 16 vCPUs (Intel Xeon).", "HSE06-D3(BJ) single point in our DFT code, with a search for lower electronic states (84 atoms): 22 s on one H200.", "ωB97M-V single point in our DFT code, with a search for lower electronic states (84 atoms): 54 s on one H200.", "rev-vdW-DF2 single points on 4 structures in our DFT code, with a search for lower electronic states (97 atoms): 417 s on 16 vCPUs (Intel Xeon).", "RPBE single points on 4 structures in our DFT code, with a search for lower electronic states (97 atoms): 388 s on 16 vCPUs (AMD EPYC 9755).", "HSE06-D3(BJ) single points on 4 structures in our DFT code, with a search for lower electronic states (97 atoms): 94 s on one H100.", "ωB97M-V single points on 4 structures in our DFT code, with a search for lower electronic states (97 atoms): 217 s on one H100.", "r²SCAN+rVV10 force constants by finite differences in our DFT code, 5 runs (84 to 97 atoms): 318 to 3,743 s each on 16 vCPUs (AMD EPYC, Intel Xeon).", "r²SCAN+rVV10 force constants by finite differences in our DFT code, 2 runs (5 to 13 atoms): 95 to 747 s each on 8 vCPUs (AMD EPYC 9755, Intel Xeon).", "single points of a molecule or a capped cluster in HSE06-D3(BJ), ωB97M-V, r²SCAN+rVV10, in a triple-zeta basis, in our DFT code, 7 runs (5 to 19 atoms): 5 to 18 s each on 8 vCPUs (AMD EPYC, AMD EPYC 9755, Intel Xeon).", "CCSD(T) of a molecule or a capped cluster in a triple-zeta basis, with MP2 in a quadruple-zeta one, in our DFT code, 3 runs (5 to 13 atoms): 9 to 63 s each on 8 vCPUs (AMD EPYC, Intel Xeon).", "CCSD(T) of a molecule or a capped cluster in a triple-zeta basis, with MP2 in a quadruple-zeta one, in our DFT code, 4 runs (14 to 19 atoms): 49 to 117 s each on 16 vCPUs (AMD EPYC, Intel Xeon, Intel Xeon 6975P-C)."]}